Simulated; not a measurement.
{"material": "Zr₂Ni on GaN(000-1)", "family": "contacts to nitride semiconductors", "design": {"semiconductor": "GaN", "face": "(000-1)", "contact": "Zr2Ni"}, "name": "Zr₂Ni on GaN(000-1)", "semiconductor": "GaN", "semiconductor_face": "(000-1)", "contact": "Zr2Ni", "contact_structure": "relaxed from COD 1539772", "contact_space_group": "I4/mcm", "spin": "none, so any magnetic order is left out", "terminating_element": null, "segregated_element": null, "method": "Periodic cells of alternating semiconductor and contact, each with two interfaces and its own orientation of the contact, which takes the strain. The learned potential PET-MAD chose each cell's endings and arrangement. Our DFT code then relaxed all but the semiconductor's middle in r²SCAN (PAW, 480 eV). A barrier joins r²SCAN's Fermi level to the bulk's HSE06 band edges through the electrostatic potential in that middle, with spin–orbit coupling in the valence edge. It is the named face's, and the interface energy is the mean of that face's and the opposite one's. The interface energy is against the bulk semiconductor and the strained contact, whose strain energy is the learned potential's, at the chemical potentials given, which are in the middle of any range that is left free, and against the pure element for any added atoms. That with no reservoir has each cell at the potentials that favour it least, of those that the two crystals allow. A relaxation has settled once its forces are under 0.12 eV/Å and the next step promises under 0.03 eV, or once they are under 0.35 eV/Å and two steps have gained under 0.03 eV.", "check_against_measurements": {"summary": "This method failed its comparison with measurements on such contacts. Against published electron barriers of 13 contacts on GaN and AlN, it was 1.16 eV off (root mean square), though studies of n-type and p-type layers differ by more than that among themselves. Within one study, the difference between two contacts was 1.00 eV off, which is worse than the 0.42 eV of predicting none. AlGaN₂, BN, most compounds and interface energies are unchecked. That comparison came before the search was made to favour stoichiometric faces, and a rerun of most of its cases was still worse than predicting none. The calculated gaps of GaN and AlN are 3.15 and 5.61 eV, against a measured 3.43 (Liu et al., MRS Proceedings) and 6.02 (Physical Review B 82, 075208, 2010). So these values are this method's, and aren't known to be a real contact's.", "properties": {}}, "notes": ["on this polar face the barrier is rough, as the potential's slope in the semiconductor's middle is followed in a straight line to the face", "every interface is clean and at 0 K; the search lets the outer 3 to 4 Å of each crystal mix, which for a reactive metal can take up most or all of the contact, as that may be only 11 Å thick", "the search is short and can miss the lowest arrangement, and the barriers have no image lowering or band bending", "the k-mesh is shifted to leave out the zone's centre, so states at a band's very edge aren't sampled; a negative barrier means that the Fermi level lies in the band, and its size is rough", "VASP supplied the band edges' small steps from the k-mesh to the true extrema, and the spin–orbit shift", "in choosing the cells, any more or less N than a stoichiometric face has was priced at whichever end of the semiconductor's range of chemical potentials favours it least", "the search could add or remove outer atoms, so the element that meets the contact needn't be the one that usually ends this face"], "caution": "Some of these results are doubtful; see the notes after them.", "electron_barrier_eV": 0.02, "hole_barrier_eV": 3.13, "hse06_band_gap_eV": 3.15, "interface_energy_J_per_m2": -2.54, "interface_energy_with_no_reservoir_J_per_m2": -1.59, "values_are": "means over the cells", "cells_without_a_result": 0, "barrier_standard_error_eV": 0.27, "barrier_standard_error_is": "from the 0.27 eV by which such a contact's cells usually scatter", "chemical_potentials_against_the_elements_eV": {"Ga": -0.65, "N": -0.65, "Zr": -0.23, "Ni": -0.47}, "cells": [{"contact_face": "(110)", "contact_strains_percent": [5.3, 4.5], "area_angstrom2": 26.4, "formula": "Ga24N27Ni4Zr13", "electron_barrier_eV": 0.02, "hole_barrier_eV": 3.13, "interface_energy_J_per_m2": -2.54, "rough_electron_barrier_at_the_opposite_face_eV": 2.15, "depth_of_the_deepest_atom_whose_bonding_differs_from_the_bulks_angstrom": 5.2, "k_mesh": [6, 6, 1], "largest_force_eV_per_angstrom": 0.113, "relaxation_settled": true, "thickest_mixed_layer_angstrom": 1.4, "contact_atoms": 17, "contact_atoms_over_3.6_angstrom_from_the_semiconductors": 3, "structure_from_the_learned_potential": {"lattice_angstrom": [[4.783, 2.761, 0.0], [-4.783, 2.761, 0.0], [-2.161, 2.094, 34.148]], "species": ["Zr", "Zr", "Zr", "N", "N", "N", "Zr", "Zr", "N", "N", "N", "Ga", "Ga", "Ga", "Ga", "Ga", "Ga", "N", "N", "N", "Ga", "Ga", "Ga", "N", "N", "N", "Ga", "Ga", "Ga", "N", "N", "N", "Ga", "Ga", "Ga", "N", "N", "N", "Ga", "Ga", "Ga", "N", "N", "N", "Ga", "Ga", "Ga", "N", "N", "N", "Ga", "Ga", "Ga", "N", "Zr", "Zr", "Zr", "N", "N", "Zr", "Ni", "Ni", "Zr", "Zr", "Zr", "Zr", "Ni", "Ni"], "cartesian_positions_angstrom": [[1.666, 4.518, -13.436], [-1.636, 4.509, -12.891], [0.092, 1.711, -12.877], [1.592, 2.935, -11.798], [-1.488, 2.678, -11.742], [-0.109, 5.44, -11.706], [-1.629, 0.954, -10.418], [0.024, 3.706, -10.412], [-0.102, 1.906, -9.032], [3.284, 1.905, -9.031], [1.591, 4.492, -9.035], [0.076, 0.069, -8.053], [-1.678, 2.828, -8.051], [1.593, 2.659, -8.047], [-1.603, 2.767, -5.542], [0.012, 0.006, -5.542], [1.596, 2.748, -5.54], [-3.188, 3.68, -4.852], [3.188, 3.681, -4.882], [0.001, 3.682, -4.882], [-3.188, 3.682, -2.917], [3.188, 3.682, -2.917], [0.0, 3.682, -2.917], [-1.594, 2.761, -2.277], [0.0, 0.0, -2.277], [1.594, 2.761, -2.277], [-1.594, 2.761, -0.32], [0.0, 0.0, -0.32], [1.594, 2.761, -0.32], [-3.188, 3.682, 0.32], [3.188, 3.682, 0.32], [0.0, 3.682, 0.32], [-3.188, 3.682, 2.277], [3.188, 3.682, 2.277], [0.0, 3.682, 2.277], [-1.594, 2.761, 2.917], [0.0, 0.0, 2.917], [1.594, 2.761, 2.917], [-1.592, 2.766, 4.857], [0.0, 0.001, 4.857], [1.594, 2.765, 4.857], [-3.189, 3.684, 5.513], [3.188, 3.685, 5.514], [0.002, 3.683, 5.523], [1.593, 0.924, 7.441], [-1.594, 0.924, 7.442], [0.0, 3.686, 7.46], [-0.001, 5.525, 8.103], [1.594, 2.764, 8.107], [-1.595, 2.765, 8.103], [-1.689, 2.729, 10.024], [1.708, 2.714, 10.027], [0.002, 0.088, 10.026], [-0.003, 3.686, 10.793], [0.006, 1.902, 12.206], [-1.581, 4.59, 12.27], [1.581, 4.581, 12.234], [-3.195, 3.684, 13.437], [3.155, 3.725, 13.464], [-0.006, 0.426, 14.797], [2.142, 2.414, 14.71], [0.091, 3.545, 14.548], [-2.07, 2.507, 15.066], [-1.387, 5.162, 17.241], [0.343, 2.468, 17.11], [-2.954, 2.476, 18.398], [-0.535, 3.744, 19.175], [1.877, 2.479, 19.208]]}, "structure_relaxed_in_r2scan": {"lattice_angstrom": [[4.783, 2.761, 0.0], [-4.783, 2.761, 0.0], [-2.262, 2.17, 34.081]], "species": ["Zr", "Zr", "Zr", "N", "N", "N", "Zr", "Zr", "N", "N", "N", "Ga", "Ga", "Ga", "Ga", "Ga", "Ga", "N", "N", "N", "Ga", "Ga", "Ga", "N", "N", "N", "Ga", "Ga", "Ga", "N", "N", "N", "Ga", "Ga", "Ga", "N", "N", "N", "Ga", "Ga", "Ga", "N", "N", "N", "Ga", "Ga", "Ga", "N", "N", "N", "Ga", "Ga", "Ga", "N", "Zr", "Zr", "Zr", "N", "N", "Zr", "Ni", "Ni", "Zr", "Zr", "Zr", "Zr", "Ni", "Ni"], "cartesian_positions_angstrom": [[1.663, 4.602, -13.227], [-1.669, 4.523, -12.94], [0.062, 1.728, -12.906], [1.575, 2.903, -11.779], [-1.486, 2.688, -11.701], [-0.095, 5.441, -11.712], [-1.611, 0.938, -10.389], [0.006, 3.702, -10.412], [-0.103, 1.896, -8.989], [3.287, 1.904, -8.995], [1.595, 4.484, -9.0], [0.071, 0.049, -8.02], [-1.664, 2.812, -8.019], [1.589, 2.67, -8.02], [-1.604, 2.766, -5.537], [0.011, 0.007, -5.537], [1.594, 2.749, -5.538], [-3.187, 3.682, -4.843], [3.188, 3.681, -4.868], [0.0, 3.683, -4.868], [-3.188, 3.682, -2.917], [3.188, 3.682, -2.917], [0.0, 3.682, -2.917], [-1.594, 2.761, -2.277], [0.0, 0.0, -2.277], [1.594, 2.761, -2.277], [-1.594, 2.761, -0.32], [0.0, 0.0, -0.32], [1.594, 2.761, -0.32], [-3.188, 3.682, 0.32], [3.188, 3.682, 0.32], [0.0, 3.682, 0.32], [-3.188, 3.682, 2.277], [3.188, 3.682, 2.277], [0.0, 3.682, 2.277], [-1.594, 2.761, 2.917], [0.0, 0.0, 2.917], [1.594, 2.761, 2.917], [-1.591, 2.763, 4.861], [-0.001, -0.007, 4.858], [1.595, 2.76, 4.861], [-3.194, 3.678, 5.508], [3.193, 3.682, 5.51], [0.003, 3.678, 5.521], [1.589, 0.925, 7.445], [-1.586, 0.922, 7.449], [-0.0, 3.664, 7.474], [0.004, 5.506, 8.12], [1.609, 2.765, 8.095], [-1.61, 2.763, 8.094], [-1.854, 2.822, 10.029], [1.859, 2.805, 10.032], [0.017, -0.162, 10.054], [0.005, 3.423, 10.702], [0.002, 1.87, 12.185], [-1.599, 4.571, 12.277], [1.624, 4.567, 12.264], [-3.175, 3.688, 13.465], [3.174, 3.656, 13.496], [0.018, 0.367, 14.866], [2.224, 2.343, 14.8], [0.16, 3.478, 14.303], [-2.021, 2.46, 15.059], [-1.322, 5.879, 17.703], [0.493, 2.94, 16.799], [-3.133, 2.746, 18.289], [-0.721, 3.665, 18.995], [1.487, 2.434, 19.1]]}}], "notes_on_the_results": {"notes": ["in cell 1 the two interfaces together hold much more N than the semiconductor's formula gives, as the search could add and remove atoms; a real contact with less N to draw on could have another barrier", "at electron barriers under 0.29 eV the Fermi level is inside r²SCAN's own conduction band, whose electrons may hold the barrier up", "a negative interface energy may mean that the two crystals gain by reacting, or may come from where a free chemical potential was put in its range. The barrier is that of the arrangements found, and another search could give a different one", "the search could add or remove atoms at the chemical potentials given, as if from a reservoir, and the interface energy includes what that gained; had the two crystals been their only source, with pure elements left over, the same cells would give −1.59 J/m², or less if those elements reacted in turn"]}, "run_times": ["structure search with the learned potential PET-MAD, 3 runs (68 to 138 atoms): 409 to 1,059 s each on 16 vCPUs (AMD EPYC).", "r²SCAN relaxation in our DFT code (68 atoms): 170 s on 16 vCPUs (AMD EPYC).", "r²SCAN single point in our DFT code (68 atoms): 175 s on 16 vCPUs (AMD EPYC)."]}